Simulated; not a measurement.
{"formula": "Mg2Ga2Se5", "space_group": "P-3m1", "property": "refractive index and optical absorption", "method": {"name": "r²SCAN+rVV10 by independent particles, moved to HSE06's gap, without excitons, local fields, phonons or spin–orbit coupling", "program": "dft", "known_error": "In our tests on 54 crystals with direct gaps over 1.2 eV, it missed the refractive index measured below the gap by 3% on average, while Abbe numbers were about a quarter too high, and absorption near the edge was often only half the measured."}, "notes": ["Local fields would lower the index and the absorption most for light polarised perpendicular to its layers. In our tests on four layered semiconductors, that index less the one within the layers was 0.2 to 0.6 too high, so a large birefringence may be half the real one, and a small one many times too small or of the wrong sign.", "The onsets share the error of HSE06's gap. In our tests on 150 semiconductors to which it gave 1 to 4 eV, HSE06 missed the measured gap by 0.3 eV on average, and was up to about 1 eV too narrow in ionic ones."], "caution": "Some of these results are doubtful; see the notes after them.", "structure": {"cell": {"a": 3.881, "c": 16.001}, "sites": [["Mg", "2d", "1/3", "2/3", 0.0995], ["Ga", "2d", "1/3", "2/3", 0.6696], ["Se", "1a", 0, 0, 0], ["Se", "2d", "1/3", "2/3", 0.3978], ["Se", "2d", "1/3", "2/3", 0.8137]], "relaxed_in": "r²SCAN+rVV10", "starting_structure": "a calculated one, made by putting other elements into a structure from the Materials Project or the Crystallography Open Database and relaxing it with the learned potential PET-OMat"}, "values": {"refractive_index_at_long_wavelengths": 2.53, "electronic_permittivity": 6.38, "refractive_index_at_589_nm": 2.73, "refractive_index_at_589_nm_by_polarisation": {"across c": 2.63, "along c": 2.91}, "birefringence_at_long_wavelengths": 0.132, "birefringence_at_589_nm": 0.276, "abbe_number": null, "onset_of_direct_absorption_at_1_per_μm_eV": 2.11, "onset_above_band_gap_eV": 0.73, "onset_of_direct_absorption_at_10_per_μm_eV": 3.2, "direct_absorption_at_589_nm_per_μm": 0.97, "efficiency_of_an_ideal_solar_cell_0.5_μm_thick_by_direct_absorption_percent": 18.4}, "ground_state": {"method": "r²SCAN+rVV10", "program": "dft", "energy_above_hull_meV_per_atom": 8, "magnetic_order": "none"}, "notes_on_the_results": {"notes": ["Every transition is moved up by 0.44 eV, which makes the least direct gap 1.38 eV, as in HSE06. That is also its band gap.", "The transition across r²SCAN+rVV10's least direct gap, at Γ, is weak: its Kane energy 2|p|²/m is 0.82 eV, as a mean over polarisations (1.2 across c and 0.00 along c). That is summed over the 2 transitions within about 0.03 eV of the lowest. The first transition at that point whose mean Kane energy is 1 eV or more lies 0.69 eV higher.", "Direct absorption that is under 1 per μm, but can still matter in a thick piece, begins at the least direct gap of 1.38 eV.", "Some polarisation reaches 1 per μm at 2.09 eV, and at 2.44 eV all of them do, a spread of 0.36 eV. By axis, it is first reached at 2.44 eV across c and 2.09 eV along c.", "Up to 8 eV, the mean ε₂, smoothed, has peaks of 12 at 5.4 eV and 11 at 7.0 eV.", "Light of 589 nm lies above the direct gap, so the index there is the real part of a complex one, which we haven't tested and which can change fast with the wavelength. The mean index rises by 0.1638 from 656 to 486 nm, for an Abbe number of 10.6, which doesn't count, since the crystal absorbs at or near those wavelengths.", "Sunlight (AM1.5G) offers 33.8 mA/cm² above the band gap of 1.38 eV, of which a film 500 nm thick on a mirror, with no reflection at its front, absorbs 18.7. With only the radiative loss of a perfect absorber with that gap, a film's efficiency would be 18.4%.", "Spin–orbit coupling, which is left out, narrows the least direct gap by 0.15 eV, and may move the onsets by as much.", "The remaining notes are on the crystal's structure and ground state.", "At its size, the gap in r²SCAN+rVV10 is typically 20 to 40% too narrow, by our tests, and can be under half the real one."]}, "run_times": {"this_property": ["HSE06 single point with band energies (9 atoms, 98 k-points, bands at 1 k-point): 20 s on 16 vCPUs (AMD EPYC).", "r²SCAN+rVV10 single point with independent-particle optics, 2 runs (9 atoms, 225 k-points): 20 s (1 k-point for the optics, 14 empty bands) and 2.9 min (40 empty bands) on 4 vCPUs (AMD EPYC).", "Together these used 18 vCPU-minutes."]}}